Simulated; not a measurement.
{"series": "Core levels after a step on several surfaces: first HfCp(NMe₂)₃ binds at X–H and loses NMe₂ as HNMe₂; then the grafted group loses NMe₂ as HNMe₂ to another X–H; and in this step the grafted group loses NMe₂ as HNMe₂ to another X–H", "what_changes": "the surface", "about": "These values are gathered from the members' own records, and the series may have further members that aren't given here. A pair of members is compared in the methods that have both. The methods disagree on it if two put it in opposite orders, each by more than any stated margin, and it's otherwise too close to tell if one is within that margin. Signs are counted likewise. A percentage is null where the mean size is within the margin. Agreement between methods doesn't show that they're right.", "quantities": [{"quantity": "Hf 4f7/2 binding energy from the clean face's vacuum level, in eV", "methods_and_checks": ["Plane-wave PAW DFT in VASP 6.6.1, as the difference of total energies with and without a core hole, corrected on a surface for the hole's periodic images. Each functional takes the same structure, which r²SCAN+rVV10 in our DFT code relaxed, mostly from a learned potential's proposal. Each element's binding energies are tied to one measured line, so the functionals' agreement on their size shows little, and it's their changes between members that test them. The runs have a frozen core, and on our test molecules r²SCAN's 2p shifts of Al, Si, P and S were on average 6 to 7% larger than all-electron PySCF's, by up to 0.6 eV, and some metals' were off by as large a share or more. A small shift whose initial- and final-state parts nearly cancel can be off by a larger one. A member with unlike atoms of an element gives the sort that its note names. Unless the quantity names an element, that atom can be of another element from one member to the next, as the one that binds comes first. Outside metals each face has its own zero, its vacuum level, so a change of binding energy between faces includes that of their potentials, and spectra wouldn't show it as it stands. Members can differ in their site and coverage, and their own records have the known errors."], "members": [{"member": "amorphous SiO₂ with 4.1 OH per nm²", "note": "4f7/2 of Hf in C5H5Hf, bonded to 5 C, and to 3 O of the surface; its sort is unchecked against measurements", "r²SCAN": 22.74, "HSE06": 22.71, "PBEsol": 22.42}, {"member": "hydroxylated monoclinic HfO₂(-111), with 2.3 terminal OH and 2.3 bridging OH per nm²", "note": "4f7/2 of Hf in C5H5Hf, bonded to 5 C, and to 3 O of the surface; its sort is unchecked against measurements", "r²SCAN": 21.25, "HSE06": 21.21, "PBEsol": 20.94}], "agreement": {"margin": 0.1, "all methods": {"on_each_member's_sign": {"agree": 2, "disagree": 0}, "on_each_pair's_order": {"agree": 1, "disagree": 0}}, "HSE06 against r²SCAN": {"on_each_member's_sign": {"agree": 2, "disagree": 0}, "on_each_pair's_order": {"agree": 1, "disagree": 0}, "mean_difference": -0.035, "mean_absolute_difference_as_percent_of_the_mean_size": 0.2, "mean_absolute_difference_in_changes_between_members_as_percent_of_their_mean_size": 0.7}, "PBEsol against r²SCAN": {"on_each_member's_sign": {"agree": 2, "disagree": 0}, "on_each_pair's_order": {"agree": 1, "disagree": 0}, "mean_difference": -0.315, "mean_absolute_difference_as_percent_of_the_mean_size": 1.4, "mean_absolute_difference_in_changes_between_members_as_percent_of_their_mean_size": 0.7}}}, {"quantity": "C 1s binding energy from the clean face's vacuum level, in eV", "methods_and_checks": ["Plane-wave PAW DFT in VASP 6.6.1, as the difference of total energies with and without a core hole, corrected on a surface for the hole's periodic images. Each functional takes the same structure, which r²SCAN+rVV10 in our DFT code relaxed, mostly from a learned potential's proposal. Each element's binding energies are tied to one measured line, so the functionals' agreement on their size shows little, and it's their changes between members that test them. The runs have a frozen core, and on our test molecules r²SCAN's 2p shifts of Al, Si, P and S were on average 6 to 7% larger than all-electron PySCF's, by up to 0.6 eV, and some metals' were off by as large a share or more. A small shift whose initial- and final-state parts nearly cancel can be off by a larger one. A member with unlike atoms of an element gives the sort that its note names. Unless the quantity names an element, that atom can be of another element from one member to the next, as the one that binds comes first. Outside metals each face has its own zero, its vacuum level, so a change of binding energy between faces includes that of their potentials, and spectra wouldn't show it as it stands. Members can differ in their site and coverage, and their own records have the known errors."], "members": [{"member": "amorphous SiO₂ with 4.1 OH per nm²", "note": "1s of C in C5H5Hf, bonded to H, 2 C and Hf; its sort is unchecked against measurements", "r²SCAN": 290.6, "HSE06": 290.72, "PBEsol": 290.63}, {"member": "hydroxylated monoclinic HfO₂(-111), with 2.3 terminal OH and 2.3 bridging OH per nm²", "note": "1s of C in C5H5Hf, bonded to H, 2 C and Hf; its sort is unchecked against measurements", "r²SCAN": 290.09, "HSE06": 290.23, "PBEsol": 290.1}], "agreement": {"margin": 0.1, "all methods": {"on_each_member's_sign": {"agree": 2, "disagree": 0}, "on_each_pair's_order": {"agree": 1, "disagree": 0}}, "HSE06 against r²SCAN": {"on_each_member's_sign": {"agree": 2, "disagree": 0}, "on_each_pair's_order": {"agree": 1, "disagree": 0}, "mean_difference": 0.13, "mean_absolute_difference_as_percent_of_the_mean_size": 0.0, "mean_absolute_difference_in_changes_between_members_as_percent_of_their_mean_size": 3.9}, "PBEsol against r²SCAN": {"on_each_member's_sign": {"agree": 2, "disagree": 0}, "on_each_pair's_order": {"agree": 1, "disagree": 0}, "mean_difference": 0.02, "mean_absolute_difference_as_percent_of_the_mean_size": 0.0, "mean_absolute_difference_in_changes_between_members_as_percent_of_their_mean_size": 3.9}}}, {"quantity": "shift from the substrate's own line, of a surface atom that the species has changed, in eV", "methods_and_checks": ["Plane-wave PAW DFT in VASP 6.6.1, as the difference of total energies with and without a core hole, corrected on a surface for the hole's periodic images. Each functional takes the same structure, which r²SCAN+rVV10 in our DFT code relaxed, mostly from a learned potential's proposal. Each element's binding energies are tied to one measured line, so the functionals' agreement on their size shows little, and it's their changes between members that test them. The runs have a frozen core, and on our test molecules r²SCAN's 2p shifts of Al, Si, P and S were on average 6 to 7% larger than all-electron PySCF's, by up to 0.6 eV, and some metals' were off by as large a share or more. A small shift whose initial- and final-state parts nearly cancel can be off by a larger one. A member with unlike atoms of an element gives the sort that its note names. Unless the quantity names an element, that atom can be of another element from one member to the next, as the one that binds comes first. Outside metals each face has its own zero, its vacuum level, so a change of binding energy between faces includes that of their potentials, and spectra wouldn't show it as it stands. Members can differ in their site and coverage, and their own records have the known errors."], "members": [{"member": "amorphous SiO₂ with 4.1 OH per nm²", "note": "1s of surface O bonded to Si, and to Hf of the species; its sort is unchecked against measurements", "r²SCAN": -1.13, "HSE06": -1.1, "PBEsol": -1.03}, {"member": "hydroxylated monoclinic HfO₂(-111), with 2.3 terminal OH and 2.3 bridging OH per nm²", "note": "1s of surface O bonded to Hf, and to Hf of the species; its sort is unchecked against measurements", "r²SCAN": -0.42, "HSE06": -0.44, "PBEsol": -0.43}], "agreement": {"margin": 0.1, "all methods": {"on_each_member's_sign": {"agree": 2, "disagree": 0}, "on_each_pair's_order": {"agree": 1, "disagree": 0}}, "HSE06 against r²SCAN": {"on_each_member's_sign": {"agree": 2, "disagree": 0}, "on_each_pair's_order": {"agree": 1, "disagree": 0}, "mean_difference": 0.005, "mean_absolute_difference_as_percent_of_the_mean_size": 3.2, "mean_absolute_difference_in_changes_between_members_as_percent_of_their_mean_size": 7.0}, "PBEsol against r²SCAN": {"on_each_member's_sign": {"agree": 2, "disagree": 0}, "on_each_pair's_order": {"agree": 1, "disagree": 0}, "mean_difference": 0.045, "mean_absolute_difference_as_percent_of_the_mean_size": 7.1, "mean_absolute_difference_in_changes_between_members_as_percent_of_their_mean_size": 15.5}}}]}